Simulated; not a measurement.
{"formula": "Te", "space_group": "R-3", "property": "point defect", "of": {"defect": "Te vacancy"}, "method": {"name": "DD-RSH-CAM supercell at one k-point, with the atoms held where r²SCAN+rVV10 left them after a search in PBEsol, and corrected for its size", "program": "VASP 6.6.1, with our DFT code for the band gap and the permittivities, and pydefect 0.10.1 for the correction"}, "notes": ["Charges from +2 to −2 were calculated, in a supercell of 48 atoms whose images lie 12.2 Å apart. There, at one mean-value k-point, away from Γ, VASP relaxed 15 defect structures with PBEsol, and then, with r²SCAN+rVV10, the best at each charge that the defect held. A relaxation stops, often at its first step in the second functional, once it is predicted to gain under 4 meV more in the first or 8 meV in the second, and that gain is counted. One that runs out of steps may have up to 50 meV left. The size correction (after Kumagai and Oba) uses a static permittivity of 20 to 68 by axis.", "The remaining notes are on the crystal's structure and ground state.", "Without spin–orbit coupling, a narrow gap in r²SCAN+rVV10 of a compound of Sb, Te, Hg or Tl can be too wide as well as too narrow."], "caution": "Some of these results are doubtful; see the notes after them.", "values": {"host_band_gap_eV": 0.7, "stable_charges": null, "transition_levels": [{"charges": "0/-2", "above_valence_band_eV": null, "below_conduction_band_eV": null}]}, "structure": {"cell": {"a": 12.228, "c": 4.813}, "sites": [["Te", "18f", 0.0377, 0.2191, 0.1476]], "relaxed_in": "r²SCAN+rVV10", "starting_structure": "a calculated one from the Alexandria database"}, "ground_state": {"method": "r²SCAN+rVV10", "program": "our DFT code", "energy_above_hull_meV_per_atom": 27, "magnetic_order": "none"}, "notes_on_the_results": {"notes": ["VASP then ran DD-RSH-CAM on two of the defect's structures and on the perfect cell, with the atoms held. Those are the states that were stable in r²SCAN or might become so, and the hybrid hasn't tested any other charge. The valence-band top is the perfect cell's highest level, moved by r²SCAN's step from its k-point to the true top, and the gap of 0.7 eV is DD-RSH-CAM's by our DFT code. These values leave out spin–orbit coupling, which narrows the ground state's gap by 0.02 eV. DD-RSH-CAM's share of exact exchange falls from 100% at short range to 3% at long range, which is the inverse of the crystal's electronic permittivity, and is half way between at 0.4 Å.", "The study in r²SCAN has these doubts. A separate search, for the crystal's doping limits, found this defect lower, with a formation energy at the valence-band top of 2.45 eV at a charge of −4. So which charges are stable isn't settled, nor is any level or energy that this undercuts. The hybrid ran only on its structures, so a level beside a charge of −4 isn't settled here either.", "As the Fermi level rises through the gap, the defect's charge seems to go from 0 to −2. (0/−2) isn't settled: at a charge of −1, its hole might trap itself in so polar a crystal, and no distortion that would trap it was calculated. Whatever that state's energy, the charges 0 and −2 cross 0.26 eV above the valence-band top and 0.44 eV below the conduction-band bottom. The charge of 0 may not be stable at all, since the state at a charge of −1 may lie lower. No positive state was found to be stable in the gap.", "Counting from the valence-band top, the study from r²SCAN+rVV10's energies, in HSE06's gap of 0.9 eV, has (0/−2) unsettled at 0.33 eV.", "At a charge of 0, its 5 nearest Te (at first 2.86 to 3.48 Å away) move by up to 0.5 Å outwards and 0.2 Å inwards. At a charge of −2, its 5 nearest Te (at first 2.86 to 3.48 Å away) move by up to 0.9 Å inwards.", "The remaining notes are on the crystal's structure and ground state.", "The crystal lies 27 meV per atom above another structure of this formula, a measured one (COD 9008580) in space group P3_221, whose strongest bonds, judged by their lengths, form chains."], "on_the_method": {"known_error": "This sort of defect wasn't checked systematically, but donors' levels deeper than 0.1 eV were 0.4 eV from measured ones on average, and anion vacancies' 0.2 eV."}}, "run_times": {"this_property": ["Our DFT code, r²SCAN DFPT permittivity and Born charges with their ground state (6 atoms, 200 k-points, 2,048-point k-mesh for the density and further k-points of its own for the field's response): 1.8 min on 16 vCPUs (AMD EPYC).", "Our DFT code, RPA@r²SCAN dielectric matrix at one q-point with its ground state (6 atoms, 2 k-points, 867 empty bands, 150 eV screening cutoff): 12 s on 16 vCPUs (AMD EPYC).", "Our DFT code, DD-RSH-CAM single point (6 atoms, 112 k-points): 57 s on 16 vCPUs (AMD EPYC).", "Our DFT code, DD-RSH-CAM's screened stand-in single point with band energies (6 atoms, 112 k-points, bands at 12 k-points): 3.1 min on 16 vCPUs (AMD EPYC).", "Our DFT code, r²SCAN single point, 2 runs (6 atoms): 6 s (54 k-points) and 9 s (200 k-points) on 4 vCPUs (AMD EPYC).", "Our DFT code, r²SCAN single point with band energies, 6 runs (6 atoms, 112 k-points): from 7 s (bands at 23 k-points) to 18 s (bands at 135 k-points) on 4 vCPUs (AMD EPYC), summing to 63 s.", "Our DFT code, HSE06 single point with band energies (6 atoms, 112 k-points, bands at 12 k-points): 2.9 min on 16 vCPUs (AMD EPYC).", "Our DFT code, r²SCAN single point with band energies (6 atoms, 112 k-points, bands at 4 k-points): 7 s on 4 vCPUs (AMD EPYC).", "Our DFT code, r²SCAN DFPT Γ-point phonons, permittivity and Born charges with their ground state (6 atoms, 200 k-points, 2,048-point k-mesh for the density and further k-points of its own for the field's response): 2.1 min on 16 vCPUs (AMD EPYC).", "pydefect, finite-size charge corrections, 14 runs: 1 to 2 s each on 4 vCPUs (Intel Xeon), summing to 27 s.", "Its runs, timed or not, include those on the perfect crystal, and the semilocal search for the defect's structures."]}}